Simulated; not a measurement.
{"formula": "Sr2Zn2Sn3", "space_group": "Cmcm", "property": "Mössbauer parameters", "of": {"nucleus": "119Sn"}, "method": {"name": "r²SCAN", "program": "dft", "known_error": "In our tests its isomer shifts missed 27 measured ones by 0.12 mm/s on average, and its splittings were typically a quarter off, and too large for tin(II)."}, "notes": ["The parameters are for atoms at rest. Velocities are for the γ ray of 23.87 keV. The splitting has the sign of eQVzz, for the excited level's tabulated quadrupole moment Q of −132 mb (Stone, IAEA, INDC(NDS)-0833, 2021). A site's number counts its element's sites in the structure's order.", "The isomer shift is against CaSnO₃ or SnO₂, from the density at the nucleus by a straight line that is fitted to the measured shifts of 27 sites. How well it ranks similar crystals hasn't been tested.", "Spin–orbit coupling is left out, which can move the gradients at and beside Sn. In our tests it moved some heavy elements' by next to nothing, and Bi's in Bi₂Se₃ by over half.", "Where the asymmetry is near 1, the signs and Vzz's axis say little."], "values": {"sites": {"Sn1": {"isomer_shift_mm_per_s": 2.03, "quadrupole_splitting_mm_per_s": 0.93, "Vzz_1e21_V_per_m2": -10.0, "asymmetry": 0.89, "Vzz_axis": "along b"}, "Sn2": {"isomer_shift_mm_per_s": 1.96, "quadrupole_splitting_mm_per_s": 1.4, "Vzz_1e21_V_per_m2": -16.4, "asymmetry": 0.44, "Vzz_axis": "along a"}}, "mean_isomer_shift_mm_per_s": 1.98}, "structure": {"cell": {"a": 5.056, "b": 20.478, "c": 7.282}, "sites": [["Sr", "4c", 0, 0.0475, 0.25], ["Sr", "4c", 0, 0.8409, 0.25], ["Zn", "8f", 0, 0.307, 0.5681], ["Sn", "4c", 0, 0.2222, 0.25], ["Sn", "8f", 0, 0.4327, 0.0564]], "relaxed_in": "r²SCAN", "starting_structure": "a calculated one from the Alexandria database"}, "ground_state": {"method": "r²SCAN", "program": "dft", "energy_above_hull_meV_per_atom": 66, "magnetic_order": "none"}, "notes_on_the_results": {"notes": ["By Löwdin's projections, Sn1's valence shell holds 1.56 s and 3.52 p electrons, of which the p orbital along the axis of Vzz holds 1.20 electrons, and the two across it 1.16 each on average; Sn2's valence shell holds 1.36 s and 3.04 p electrons, of which the p orbital along the axis of Vzz holds 1.19 electrons, and the two across it 0.93 each on average. These counts move charge from anions to cations, so they compare only between sites with like neighbours, and to about 0.03 electron. In our tests such counts followed large changes of a gradient, but not always those of about 10%. In a few test crystals an s electron was worth about +3.6 mm/s of shift, and a p electron −0.4."]}, "run_times": {"this_property": ["r²SCAN single point with electric field gradients, 2 runs (14 atoms): 12 s (240 k-points) and 28 s (560 k-points) on 16 vCPUs.", "r²SCAN single point (14 atoms, 240 k-points): 18 s on 16 vCPUs (AMD EPYC).", "Together these used 15 vCPU-minutes."]}}